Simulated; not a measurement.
{"formula": "Hf2Si", "space_group": "P6_3/mmc", "property": "Bader charges", "method": {"name": "r²SCAN, with Bader's analysis of the density", "program": "our DFT code", "known_error": "In our tests on over 100 crystals, our DFT code's and VASP's mean charges of an element differed by 0.01 e in the median, and by about 0.3 e at most, in perchlorates, where our DFT code's match a calculation with all the electrons."}, "notes": ["Sites are numbered by element in the order of the structure's list, and are given only where an element's atoms differ by 0.05 e or more.", "A Bader charge is not an oxidation state: in a salt it's usually smaller, and in an alloy it also counts how the atoms share the space.", "Our own script averages the atoms' charges, and gives any maximum of the density on a bond between two like atoms of a non-metal or metalloid to those atoms.", "Electrons between the atoms, as in an electride, count as an atom's unless the density has a maximum there.", "The values leave out spin–orbit coupling."], "caution": "The crystal's structure or ground state is in some doubt; see the notes after the results.", "structure": {"cell": {"a": 4.721, "c": 5.658}, "sites": [["Hf", "2a", 0, 0, 0], ["Hf", "2c", "1/3", "2/3", 0.25], ["Si", "2d", "1/3", "2/3", 0.75]], "relaxed_in": "r²SCAN", "starting_structure": "a guess, made by putting other elements into a known structure and scaling its cell"}, "values": {"mean_charges_e": {"Hf": 0.84, "Si": -1.68}, "charges_of_unlike_sites_e": {"Hf1": 0.7, "Hf2": 0.97}, "mean_basin_volumes_Å3": {"Hf": 16.2, "Si": 22.2}}, "ground_state": {"method": "r²SCAN", "program": "our DFT code", "energy_above_hull_meV_per_atom": 299, "magnetic_order": "none"}, "notes_on_the_results": {"notes": ["The remaining notes are on the crystal's structure and ground state.", "The crystal lies 299 meV per atom above another structure of this formula, one from the Materials Project in space group I4/mcm."]}, "run_times": {"this_property": ["Our DFT code, r²SCAN single point with Bader charges (6 atoms, 1,089 k-points): 26 s on 4 vCPUs (AMD EPYC)."]}}